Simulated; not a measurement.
{"formula": "Cu3AsSe2S2", "space_group": "C2", "property": "Bader charges", "method": {"name": "r²SCAN, with Bader's analysis of the density", "program": "our DFT code", "known_error": "In our tests on over 100 crystals, our DFT code's and VASP's mean charges of an element differed by 0.01 e in the median, and by about 0.3 e at most, in perchlorates, where our DFT code's match a calculation with all the electrons."}, "notes": ["A Bader charge is not an oxidation state: in a salt it's usually smaller, and in an alloy it also counts how the atoms share the space.", "Our own script averages the atoms' charges, and gives any maximum of the density on a bond between two like atoms of a non-metal or metalloid to those atoms.", "Electrons between the atoms, as in an electride, count as an atom's unless the density has a maximum there.", "The remaining notes are on the crystal's structure and ground state.", "r²SCAN puts Cu's and Ag's filled d levels too high, so such a compound's gap is typically 0.6 to 1.1 eV too narrow, and can close."], "values": {"mean_charges_e": {"Cu": 0.51, "As": 0.76, "Se": -0.47, "S": -0.67}, "mean_basin_volumes_Å3": {"Cu": 14.1, "As": 17.8, "Se": 26.1, "S": 22.6}}, "structure": {"cell": {"a": 12.012, "b": 5.402, "c": 5.421, "beta": 116.32}, "sites": [["Cu", "2a", 0, 0, 0], ["Cu", "4c", 0.2502, 0.4807, 0.2779], ["As", "2b", 0, 0.4658, 0.5], ["Se", "4c", 0.1302, 0.7299, 0.8806], ["S", "4c", 0.1252, 0.2283, 0.3742]], "relaxed_in": "r²SCAN", "starting_structure": "a calculated one from the Open Quantum Materials Database"}, "ground_state": {"method": "r²SCAN", "program": "our DFT code", "energy_above_hull_meV_per_atom": 24, "magnetic_order": "none"}, "run_times": {"this_property": ["Our DFT code, r²SCAN single point with Bader charges (8 atoms, 567 k-points): 19 s on 16 vCPUs (AMD EPYC)."]}}